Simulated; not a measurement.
{"formula": "Cu2ZnSiS4", "space_group": "Pmn2_1", "property": "relaxed structure and ground state", "method": {"name": "vdW-DF2", "program": "VASP 6.6.1", "in_general": "The crystal is relaxed with density functional theory in VASP, a plane-wave PAW code, using vdW-DF2, a nonlocal van der Waals functional, with spin. DFT starts from a learned potential's guess (PET-MAD or PET-OMat) where that lies near the starting structure, and from the starting structure too where the guess goes far. A few collinear magnetic orders are tried wherever a moment survives, and the relaxation keeps the starting symmetry unless such an order lowers it. All this is at 0 K, for perfectly ordered crystals, without zero-point energy, spin–orbit coupling or a Hubbard U. VASP gives the energies, forces and stresses, and our own optimiser moves the atoms and the cell, with the stress corrected for the finite cutoff."}, "values": {"volume_Å3_per_atom": 20.01, "density_g_per_cm3": 3.62, "formation_energy_eV_per_atom": -0.619, "band_gap_eV": 0.83, "least_direct_gap_eV": 0.83, "magnetic_order": "none"}, "structure": {"cell": {"a": 7.569, "b": 6.67, "c": 6.343}, "sites": [["Cu", "4b", 0.2477, 0.1716, 0], ["Zn", "2a", 0, 0.3507, 0.4894], ["Si", "2a", 0, 0.6698, 0.9885], ["S", "2a", 0, 0.3613, 0.8726], ["S", "2a", 0, 0.6789, 0.3344], ["S", "4b", 0.2346, 0.8314, 0.873]], "relaxed_in": "vdW-DF2", "starting_structure": "a measured one from the Crystallography Open Database", "before_relaxation": {"space_group": "Pmn2_1", "cell": {"a": 7.437, "b": 6.4, "c": 6.139}, "sites": [["Cu", "4b", 0.2474, 0.1743, 0], ["Zn", "2a", 0, 0.3475, 0.496], ["Si", "2a", 0, 0.6743, 0.9921], ["S", "2a", 0, 0.3611, 0.874], ["S", "2a", 0, 0.6784, 0.3411], ["S", "4b", 0.2373, 0.8276, 0.8783]]}}, "measured": ["Measured at an unlisted temperature: a = 7.437 Å, b = 6.400 Å and c = 6.139 Å (Rosmus and Aitken, Acta Crystallographica E, 2011; COD 2229829). The relaxed volume is 9.6% larger. In the measured cell, the relaxed fractional coordinates put every atom within 0.04 Å of its measured place."], "notes_on_the_results": {"notes": ["Relaxed Cu₂ZnSiS₄: space group Pmn2_1, 16 atoms in the primitive cell, 20.01 Å³ per atom, 3.62 g/cm³", "Neighbours: Cu has 4 S (1 at 2.37, 2 at 2.40 and 1 at 2.41 Å) [CuS₄ tetrahedron, angles 105 to 113°]. Zn has 4 S (1 at 2.40, 1 at 2.43 and 2 at 2.46 Å) [ZnS₄ tetrahedron]. Si has 4 S (2 at 2.19 and 2 at 2.20 Å) [SiS₄ tetrahedron]. S1 has 1 Si at 2.19 Å, 2 Cu at 2.40 Å and 1 Zn at 2.43 Å. S2 has 1 Si at 2.19 Å, 2 Cu at 2.40 Å and 1 Zn at 2.40 Å. S3 has 1 Si at 2.20 Å, 2 Cu at 2.37 and 2.41 Å and 1 Zn at 2.46 Å. The shortest Cu–Zn distance is 3.72 Å, Cu–Cu 3.75 Å, Zn–Si 3.79 Å and Cu–Si 3.79 Å.", "Formation energy: −0.619 eV per atom, from fcc Cu (space group Fm-3m), hcp Zn (space group P6_3/mmc), Si (space group Fd-3m) and orthorhombic S₈ (space group Fddd).", "Magnetism: no moments survive from a start with parallel spins.", "Band gap (vdW-DF2): 0.83 eV, direct, at Γ."]}, "run_times": {"this_calculation": ["VASP, vdW-DF2 single point, 3 runs (16 atoms): from 32 s (3×3×3 k-mesh, spin-polarised, light settings) to 90 s (64 k-points) on 32 vCPUs (AMD EPYC), summing to 3.5 min.", "The learned potential PET-OMat, finite-difference Hessian to precondition DFT's relaxation (16 atoms): 12 s on 4 vCPUs (AMD EPYC).", "VASP, vdW-DF2 relaxation (16 atoms, 36 k-points, 4 steps): 1.8 min on 32 vCPUs (AMD EPYC).", "VASP, vdW-DF2 single point with band energies (16 atoms, 72 k-points, bands at 99 k-points): 4.1 min on 32 vCPUs (AMD EPYC).", "Together these used 5.0 vCPU-hours."]}}